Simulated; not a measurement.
{"property": "adsorption energy", "adsorbate": "SF6", "adsorbate_name": "sulfur hexafluoride", "adsorbate_formula": "F6S", "surface": "Ru(0001), with a full layer of H in fcc hollows", "series": ["Adsorption of fluorinating gases on Ru(0001), with a full layer of H in fcc hollows, changing the gas", "Adsorption of compounds of S on Ru(0001), with a full layer of H in fcc hollows, changing the ligands", "Adsorption of the compounds MF6 on Ru(0001), with a full layer of H in fcc hollows, changing the central atom M", "Adsorption of SF6 on Ru(0001), changing how the surface is ended"], "definition": "The energy of the slab with one adsorbate, less those of the relaxed clean slab and the free adsorbate, so that a negative one means binding. It has no zero-point, thermal or spin–orbit term.", "method": "Plane-wave PAW DFT, with a dipole correction and Gaussian smearing of 0.2 eV, extrapolated to none. r²SCAN+rVV10 relaxed the slabs at a cutoff of 570 eV with a shifted 2×2 mesh, and their energies are single points with a shifted 3×3 mesh. rev-vdW-DF2 and vdW-DF2 each relaxed the lowest structure and its references again, with no search of its own (so a looser form may be lower in it) and with the slab scaled to its own lattice, at 510 eV (570 for vdW-DF2). The free adsorbate is in a box, at Γ with 0.01 eV of smearing. The DFT code's cutoffs are the middle of a smooth edge, and its single points have its search for lower electronic states. The slab's runs have no spin.", "slab": "The slab was cut from the bulk crystal, with 4 atomic layers. The lowest 2 are held at the bulk's places. Its cell has 64 Ru and 16 H, and one adsorbate on one side, which is 0.99 per nm².", "search": "The learned potential PET-MAD with D3 and another learned potential proposed poses from 240 starts and 48 further moves. DFT took a few steps in 10 trials, and went on to relax 4. The search was for the whole molecule, and didn't look for its reactions, whose products may lie much lower. Starts were put in contact, so a barrier may lie between the gas and a structure here.", "known_errors": "This sort of face wasn't checked against measurements. On others r²SCAN+rVV10 mostly bound small adsorbates too strongly, with mean errors of 23% for atoms, radicals and CO on bare metals, 31% for other molecules there and 41% on bare conducting compounds. Against the RPA on its own structures, on Cu, Ru, Mo and TiN, r²SCAN+rVV10 bound molecules more strongly by 0.42 eV on average (44%, in 38 cases), and atoms and radicals by 0.45 eV (12%, in 17). rev-vdW-DF2 did so by 21% and 13%. In 70 random cases, two searches that were at least as thorough as this one differed by over 0.05 eV in five (by up to 1.2 eV, or about 50%), and in a sixth only one of them found a minimum with the molecule whole. So a lower structure is missed in a few per cent or more. In 25 cases, 1.3 to 2 times the area moved the energy by 0.02 eV on average (1%), and 0.19 at most. On ten metallic faces two more held layers moved CO's and O's energies by 0.06 eV on average (2%), and by 0.13 at most.", "adsorption_energy_eV": {"r²SCAN+rVV10": -0.27, "rev-vdW-DF2": -0.19, "vdW-DF2": -0.23}, "agreement": "The 3 functionals agree on the sign. They span 0.08 eV, or 30% of r²SCAN+rVV10's value.", "in_r²SCAN+rVV10": {"geometry": {"about": "A bond here is a distance within 0.4 Å of the sum of two covalent radii, or 0.3 Å with H.", "binding": "No atom of it is within bonding distance of the surface, and it has no ordinary hydrogen bond.", "pair_that_comes_nearest_to_a_bond_ang": {"adsorbate F to surface Ru": 3.56}, "height_of_its_lowest_F_over_the_outermost_Ru_ang": 3.54, "its_most_changed_bonds_free_and_adsorbed_ang": {"S–F": [[1.574, 1.576], [1.574, 1.576], [1.574, 1.576], [1.574, 1.573]]}, "largest_move_in_the_slab_but_for_H_ang": {"Ru": 0.0}, "shortest_distance_to_its_periodic_images_ang": 8.56}, "parts_of_the_energy_eV": {"straining_the_slab": 0.0, "straining_the_adsorbate": 0.0, "joining_the_two_in_those_shapes": -0.27}, "rVV10's_term_within_the_whole_eV": -0.23, "bader_charges_e": {"net_on_the_adsorbate's_atoms": -0.03}, "dipole_of_the_free_adsorbate_debye": 0.0, "work_function_clean_and_covered_eV": [5.08, 5.01], "d_band_centre_of_the_clean_site_from_the_fermi_level_eV": {"Ru": -1.82}, "structure": {"about": "In Å, from the slab's nearest atom, with z along the outward normal.", "cell_ang": [[10.788, 0.0, 0.0], [-5.394, 9.343, 0.0], [0.0, 0.0, 28.0]], "adsorbate": ["S -1.32 -0.77 3.44", "F -2.41 -0.11 4.36", "F -2.45 -1.40 2.54", "F -1.32 -2.06 4.35", "F -1.31 0.51 2.53", "F -0.19 -0.14 4.33", "F -0.22 -1.43 2.52"], "nearest_atoms_of_the_slab": ["H 0.00 0.00 0.00", "H -1.35 -2.34 0.00", "H -2.71 0.00 0.00", "H 1.35 -2.34 0.01", "H -1.35 2.34 0.01", "H -4.05 -2.34 0.01", "Ru -0.01 -1.56 -1.03", "Ru -1.35 0.78 -1.03", "Ru -2.71 -1.56 -1.03", "H 1.34 2.33 0.01"]}}, "as_the_other_functionals_relaxed_it": {"rev-vdW-DF2": {"lattice_longer_by_percent": 0.5, "distance_from_its_F_to_Ru_ang": 3.69}, "vdW-DF2": {"lattice_longer_by_percent": 3.6, "distance_from_its_F_to_Ru_ang": 3.65}}, "orbital_levels_from_the_vacuum_eV": {"about": "An empty level within 1.2 eV of the vacuum is left out.", "r²SCAN+rVV10": {"free_adsorbate": {"highest_filled": -10.69, "lowest_empty": -2.46}}}, "runs_below": "They are those on the slab with its adsorbate, and any that ran out of memory. The references' had like inputs, and are left out with their warnings. The first steps were stopped after six on purpose, which the DFT code can call a failure.", "run_times": ["relaxations with a learned potential, and not DFT (87 atoms): 29 s on one shared H100.", "search for poses with the learned potential PET-MAD-S 1.6.0 and D3 (87 atoms): 839 s on 16 vCPUs (Intel Xeon).", "r²SCAN+rVV10 first steps from several poses in the DFT code, 3 runs (87 atoms): 544 to 2,012 s each on 8 vCPUs (AMD EPYC, Intel Xeon).", "r²SCAN+rVV10 relaxation, 2 runs (87 atoms): 69 s each on 8 vCPUs (AMD EPYC).", "r²SCAN+rVV10 single point, 4 runs (87 atoms): 351 to 856 s each on 8 vCPUs (AMD EPYC, Intel Xeon).", "rev-vdW-DF2 relaxation (87 atoms): 240 s on 8 vCPUs (AMD EPYC).", "rev-vdW-DF2 single point (87 atoms): 121 s on 8 vCPUs (AMD EPYC).", "vdW-DF2 relaxation (87 atoms): 299 s on 8 vCPUs (AMD EPYC).", "vdW-DF2 single point (87 atoms): 261 s on 8 vCPUs (Intel Xeon)."]}